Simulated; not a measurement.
{"formula": "MgZn3Se4", "space_group": "P-43m", "property": "point defect", "of": {"defect": "Zn on Se's site"}, "method": {"name": "DD-RSH-CAM supercell at one k-point, with the atoms relaxed from where r²SCAN left them after a search in PBEsol, and corrected for its size, with r²SCAN's changes of energy in a larger supercell of 96 atoms", "program": "VASP 6.6.1, with our DFT code for the band gap and the permittivities, and pydefect 0.10.1 for the correction", "known_error": "This sort of defect wasn't checked systematically, but donors' levels deeper than 0.1 eV were 0.4 eV from measured ones on average, and anion vacancies' 0.2 eV; those tests had no larger supercell and no relaxation in the hybrid."}, "notes": ["Only the nearest neighbours are listed, so longer bonds may be left out.", "The remaining notes are on the crystal's structure and ground state.", "The gap in r²SCAN is typically 20 to 30% too narrow, by our tests."], "caution": "Some of these results are doubtful; see the notes after them.", "values": {"host_band_gap_eV": 3.34, "stable_charges": [2, 1, 0, -1], "transition_levels": [{"charges": "+2/+1", "above_valence_band_eV": 2.1, "below_conduction_band_eV": 1.23}, {"charges": "+1/0", "above_valence_band_eV": 2.24, "below_conduction_band_eV": 1.1}, {"charges": "0/-1", "above_valence_band_eV": 2.97, "below_conduction_band_eV": 0.37}], "capture_of_a_carrier": {"charge_before": 1, "captures": "hole", "zero_phonon_line_eV": 2.1, "relaxation_energy_eV": 0.69, "mean_phonon_energy_meV": 18, "huang_rhys_factor": 38.4, "classical_barrier_to_nonradiative_capture_eV": 0.71, "emission_peak_if_radiative_eV": 1.41, "emission_width_at_300_K_eV": 0.46}}, "structure": {"cell": {"a": 5.738}, "sites": [["Mg", "1a", 0, 0, 0], ["Zn", "3c", 0, 0.5, 0.5], ["Se", "4e", 0.2562, 0.2562, 0.2562]], "relaxed_in": "r²SCAN", "starting_structure": "an ordered model of a disordered alloy, made by putting other elements into a structure from the Materials Project or the Crystallography Open Database and relaxing it with the learned potential PET-OMat"}, "ground_state": {"method": "r²SCAN", "program": "our DFT code", "energy_above_hull_meV_per_atom": 14, "magnetic_order": "none"}, "notes_on_the_results": {"notes": ["Charges from +2 to −4 were calculated, in a supercell of 48 atoms whose images lie 9.9 Å apart. There, at one mean-value k-point, away from Γ, VASP relaxed 28 defect structures with PBEsol, and then, with r²SCAN, the best at each charge that the defect held. A relaxation stops, often at its first step in the second functional, once it is predicted to gain under 4 meV more in the first or 8 meV in the second, and that gain is counted. One that runs out of steps may have up to 50 meV left. The size correction (after Kumagai and Oba) uses a static permittivity of 8.8.", "VASP then relaxed the perfect cell and seven of the defect's structures in DD-RSH-CAM, on the same lattice. The perfect cell's atoms moved by up to 0.03 Å, which gained 0.05 eV, and the defect's structures were given the same moves beforehand. The valence-band top is the perfect cell's highest level, moved by r²SCAN's step from its k-point to the true top. The gap of 3.34 eV is DD-RSH-CAM's by our DFT code on r²SCAN's structure, less the 0.01 eV by which relaxing narrowed it at the cell's k-point. DD-RSH-CAM's share of exact exchange falls from 100% at short range to 17% at long range, which is the inverse of the crystal's electronic permittivity, and is half way between at 0.4 Å.", "With r²SCAN, VASP also relaxed the states that are stable or nearly so in a larger supercell, of 96 atoms whose images lie 14.1 Å apart, and corrected them likewise. That changed their energies by −0.07 eV at +2, +0.02 eV at +1, +0.13 eV at 0, +0.02 eV at −1 and +0.09 eV at −2. DD-RSH-CAM wasn't run in that cell, and its energies at those charges are given the same changes. A still larger cell might move a level by up to as much again, either way.", "As the Fermi level rises through the gap, the defect's charge goes from +2 to +1, then 0, then −1. (+2/+1) lies 2.10 eV above the valence-band top and 1.23 eV below the conduction-band bottom. (+1/0) lies 2.24 eV above the valence-band top and 1.10 eV below the conduction-band bottom. (0/−1) lies 2.97 eV above the valence-band top and 0.37 eV below the conduction-band bottom.", "Counting from the valence-band top, the study from r²SCAN's energies, in HSE06's gap of 2.6 eV, has (+2/+1) at 1.45 eV; (+1/0) at 1.67 eV; (0/−1) at 2.29 eV. That puts (+2/+1) 1.18 eV, (+1/0) 0.96 eV and (0/−1) 0.35 eV below HSE06's conduction-band bottom.", "At a charge of −1, with one unpaired electron and 65% of the atoms' spin on three Zn, it has 3 Zn at 2.42 to 2.46 Å and 1 Mg at 2.72 Å, where Se had 3 Zn at 2.47 Å and 1 Mg at 2.53 Å, and lies 0.5 Å off the site, and one Zn atom has moved 1.0 Å off its site. At a charge of 0, it has 3 Zn at 2.41 to 2.58 Å, 1 Mg at 2.85 Å and 1 Se at 2.89 Å, where Se had 3 Zn at 2.47 Å and 1 Mg at 2.53 Å, and lies 0.6 Å off the site, and one Zn atom has moved 1.0 Å off its site. At a charge of +1, with one unpaired electron and 66% of the atoms' spin on three Zn, it has 3 Zn at 2.56 to 2.99 Å and 1 Mg at 3.03 Å, where Se had 3 Zn at 2.47 Å and 1 Mg at 2.53 Å, and lies 0.5 Å off the site. At a charge of +2, it has 3 Zn at 2.82 to 2.93 Å, 3 Se at 3.09 to 3.22 Å and 1 Mg at 3.59 Å, where Se had 3 Zn at 2.47 Å and 1 Mg at 2.53 Å, and lies 1.0 Å off the site.", "At a charge of −2 it can rearrange, but the best such structure that was found misses being stable by 0.27 eV where it comes nearest: it has 3 Zn at 2.34 to 2.43 Å and 1 Mg at 2.58 Å, where Se had 3 Zn at 2.47 Å and 1 Mg at 2.53 Å, and lies 0.5 Å off the site, and one Zn atom has moved 0.9 Å off its site.", "The defect's own relaxation in DD-RSH-CAM gained 0.11 eV at +2, 0.12 eV at +1, 0.11 eV at 0, 0.10 eV at −1, 0.15 eV at −2, 0.13 eV at −3 and 0.17 eV at −4.", "At a charge of +1 the defect can capture a hole from the valence-band top, which frees 2.10 eV. The atoms then move, by 8.4 amu^½ Å in mass-weighted distance, and give 0.69 eV to phonons, so the emission peaks at 1.41 eV. Of that relaxation, 0.12 eV is the correction for the cell's size, mostly for the ions' polarisation beyond it. The motion and its forces are only those within the cell. By the forces that set off that motion, the phonons' mean energy is 18 meV, and so the Huang–Rhys factor is 38. That makes the band 0.26 eV wide at half its height in the cold, and 0.46 eV at 300 K. The two states' parabolas cross 0.71 eV up, which is the classical barrier to capture without light. Any error in DD-RSH-CAM's gap passes into these energies. Stiff modes rule the phonons' mean energy, so the Huang–Rhys factor is a lower bound. This hybrid's light wasn't checked against measurement.", "The charge +1 is stable by only 0.07 eV, which is within this method's error, so it may not be stable at all.", "Another form of this crystal is 2 meV per atom lower, so this one may be unstable to a distortion that this supercell can't hold."]}, "run_times": {"this_property": ["Our DFT code, r²SCAN DFPT permittivity and Born charges with their ground state (8 atoms, 5×5×5 k-mesh, further k-points of its own for the field's response): 28 s on 4 vCPUs (AMD EPYC).", "Our DFT code, RPA@r²SCAN dielectric matrix at one q-point with its ground state (8 atoms, 4 k-points, 788 empty bands, 150 eV screening cutoff): 9 s on 16 vCPUs (AMD EPYC).", "Our DFT code, DD-RSH-CAM single point (8 atoms, 54 k-points): 20 s on 16 vCPUs (AMD EPYC).", "Our DFT code, r²SCAN single point (8 atoms, 54 k-points): 3 s on 4 vCPUs (AMD EPYC 9R45).", "Our DFT code, HSE06 single point (8 atoms, 54 k-points): 18 s on 16 vCPUs (AMD EPYC).", "Our DFT code, r²SCAN single point with band energies (8 atoms, 5×5×5 k-mesh, bands at 4 k-points): 8 s on 4 vCPUs (AMD EPYC).", "Our DFT code, r²SCAN DFPT Γ-point phonons, permittivity and Born charges with their ground state (8 atoms, 5×5×5 k-mesh, further k-points of its own for the field's response): 76 s on 4 vCPUs (Intel Xeon 6975P-C).", "pydefect, finite-size charge corrections, 40 runs: 2 to 4 s each on 4 vCPUs, summing to 89 s.", "Its runs, timed or not, include those on the perfect crystal, and the semilocal search for the defect's structures."]}}